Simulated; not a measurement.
{"formula": "Ba4SrO5", "space_group": "I4/m", "property": "point defect", "of": {"defect": "Pr on Sr's site"}, "method": {"name": "HSE06 supercell at one k-point, with the atoms held where r²SCAN left them after a search in PBEsol, and corrected for its size, with the 4f electrons of Pr held in the core, as many as Pr³⁺ has", "program": "VASP 6.6.1, with our DFT code for the band gap and the permittivities, and pydefect 0.10.1 for the correction", "known_error": "This sort of defect wasn't checked systematically, but donors' levels deeper than 0.1 eV were 0.3 eV from measured ones on average, and anion vacancies' 0.5 eV; any level at which the 4f shell of Pr gains or loses an electron is missing, and so is any charge that needs one."}, "notes": ["Charges from +1 to −1 were calculated, in a supercell of 50 atoms whose images lie 10.2 Å apart. There, at one mean-value k-point, away from Γ, VASP relaxed eight defect structures with PBEsol, and then, with r²SCAN, the best at each charge that the defect held. A relaxation stops, often at its first step in the second functional, once it is predicted to gain under 4 meV more in the first or 8 meV in the second, and that gain is counted. One that runs out of steps may have up to 50 meV left. The size correction (after Kumagai and Oba) uses a static permittivity of 44 to 67 by axis.", "Only the nearest neighbours are listed, so longer bonds may be left out.", "The remaining notes are on the crystal's structure and ground state.", "The gap in r²SCAN is typically 20 to 30% too narrow, by our tests."], "caution": "Some of these results are doubtful; see the notes after them.", "structure": {"cell": {"a": 8.648, "c": 5.472}, "sites": [["Ba", "8h", 0.2024, 0.3985, 0], ["Sr", "2a", 0, 0, 0], ["O", "2b", 0, 0, 0.5], ["O", "8h", 0.0953, 0.7137, 0]], "relaxed_in": "r²SCAN", "starting_structure": "a calculated one from the Alexandria database"}, "values": {"host_band_gap_eV": 3.49, "stable_charges": [1, 0], "transition_levels": [{"charges": "+1/0", "above_valence_band_eV": 3.49, "below_conduction_band_eV": 0.0, "kind": "shallow donor"}]}, "ground_state": {"method": "r²SCAN", "program": "our DFT code", "energy_above_hull_meV_per_atom": 15, "magnetic_order": "none"}, "notes_on_the_results": {"notes": ["VASP then ran HSE06 on two of the defect's structures and on the perfect cell, with the atoms held. Those are the states that were stable in r²SCAN or might become so, and the hybrid hasn't tested any other charge. The valence-band top is the perfect cell's highest level, moved by r²SCAN's step from its k-point to the true top, and the gap of 3.5 eV is HSE06's by our DFT code.", "As the Fermi level rises through the gap, the defect's charge goes from +1 to 0. (+1/0) is shallow: no deeper state of its electron was found, and a hydrogen-like model with a calculated band mass of 0.49 free-electron masses binds it by under 0.01 eV. No negative state was found to be stable in the gap.", "Counting from the valence-band top, the study from r²SCAN's energies, in the same gap, has (+1/0) shallow, under 0.01 eV from the conduction-band bottom by a hydrogen-like model.", "At a charge of +1, it has 6 O at 2.48 Å, where Sr had 6 O at 2.61 to 2.74 Å.", "In HSE06 some of the charge is in a band at a charge of 0, so that state is left out.", "The 4f electrons of Pr are held in the core, so any band edge, level or trapping that they would bring is left out. At a charge of −1 the extra electrons spread widely from each of the search's usual starting structures that settled in PBEsol, whose conduction band lies too low. So four distorted starting structures were relaxed again at a k-point where that band lies 0.63 eV higher. None gave a settled structure with those electrons localised in the gap. A DX centre isn't ruled out.", "These further numbers aren't settled. A state at a charge of 0 isn't counted, since some of the charge is in a band. If it is counted, then by HSE06's own states, at +1 and 0, (+1/0) lies 0.11 eV below the conduction-band bottom. The energy of so spread an electron depends on the cell. At its one k-point, the perfect crystal's lowest empty level lies 0.13 eV above the conduction-band bottom, and the electron gains up to 0.13 eV by exchange with itself.", "A shallow level's depth isn't the hybrid's own, since the model takes its mass and permittivity from the study in r²SCAN. HSE06 often makes so wide a gap too narrow, by a few tenths of an eV or, in the widest, by over 2 eV, so levels may lie further from one edge or both than is given, and one just inside the true gap may be missed."]}, "run_times": {"this_property": ["Our DFT code, r²SCAN single point (10 atoms, 45 k-points): 5 s on 4 vCPUs (AMD EPYC).", "Our DFT code, HSE06 single point with band energies (10 atoms, 45 k-points, bands at 2 k-points): 31 s on 16 vCPUs (AMD EPYC).", "Our DFT code, r²SCAN single point with band energies (10 atoms, 6×6×6 k-mesh, bands at 4 k-points): 8 s on 4 vCPUs (AMD EPYC).", "Our DFT code, r²SCAN DFPT Γ-point phonons, permittivity and Born charges with their ground state (10 atoms, 96 k-points, further k-points of its own for the field's response): 28 s on 16 vCPUs (AMD EPYC).", "pydefect, finite-size charge corrections, 8 runs: 2 to 3 s each on 4 vCPUs (AMD EPYC), summing to 20 s.", "Its runs, timed or not, include those on the perfect crystal, and the semilocal search for the defect's structures."]}}